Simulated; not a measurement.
{"formula": "Si", "space_group": "Cmcm", "property": "point defect", "of": {"defect": "interstitial Cu"}, "method": {"name": "HSE06 supercell at one k-point, with the atoms held where r²SCAN left them after a search in PBEsol, and corrected for its size", "program": "VASP 6.6.1, with our DFT code for the band gap and the permittivities, and pydefect 0.10.1 for the correction", "known_error": "This sort of defect wasn't checked systematically, but donors' levels deeper than 0.1 eV were 0.3 eV from measured ones on average, and anion vacancies' 0.5 eV."}, "notes": ["Charges from +3 to −1 were calculated, in a supercell of 60 atoms whose images lie 10.7 Å apart. There, at one mean-value k-point, away from Γ, VASP relaxed six defect structures with PBEsol, and then, with r²SCAN, the best at each charge that the defect held. A relaxation stops, often at its first step in the second functional, once it is predicted to gain under 4 meV more in the first or 8 meV in the second, and that gain is counted. One that runs out of steps may have up to 50 meV left. The size correction (after Kumagai and Oba) uses a static permittivity of 10.4 to 12.9 by axis.", "Where Cu has a partly filled d or f shell, its levels are less sure, since its structures and spins are r²SCAN's, and a hybrid too can misplace such a shell.", "Only its likeliest places were calculated, so a lower one may have been missed. Only the nearest neighbours are listed, so longer bonds may be left out.", "A shallow level's depth isn't the hybrid's own, since the model takes its mass and permittivity from the study in r²SCAN."], "caution": "The crystal's structure or ground state is in some doubt; see the notes after the results.", "values": {"host_band_gap_eV": 1.03, "stable_charges": [1, 0], "transition_levels": [{"charges": "+1/0", "above_valence_band_eV": 1.0, "below_conduction_band_eV": 0.03, "kind": "shallow donor"}]}, "measured": ["Measured on Si (Fd-3m): defect level below the conduction band 0.15 eV (for Cu, donor, interstitial Cu)."], "structure": {"cell": {"a": 3.83, "b": 10.719, "c": 12.685}, "sites": [["Si", "8f", 0, 0.0287, 0.0906], ["Si", "8f", 0, 0.2427, 0.0549], ["Si", "8f", 0, 0.4287, 0.1573]], "relaxed_in": "r²SCAN", "starting_structure": "a calculated one from the Materials Project"}, "ground_state": {"method": "r²SCAN", "program": "our DFT code", "energy_above_hull_meV_per_atom": 110, "magnetic_order": "none"}, "notes_on_the_results": {"notes": ["VASP then ran HSE06 on four of the defect's structures and on the perfect cell, with the atoms held. Those are the states that were stable in r²SCAN or might become so, and the hybrid hasn't tested any other charge. The valence-band top is the perfect cell's highest level, moved by r²SCAN's step from its k-point to the true top, and the gap of 1.0 eV is HSE06's by our DFT code.", "As the Fermi level rises through the gap, the defect's charge goes from +1 to 0. (+1/0) is shallow: no deeper state of its electron was found, and a hydrogen-like model with a calculated band mass of 0.3 free-electron masses binds it by roughly 0.031 eV. No negative state was found to be stable in the gap (though the crossing (+1/−1) lies only 0.12 eV inside the conduction band).", "Counting from the valence-band top, the study from r²SCAN's energies, in the same gap, has (+1/0) shallow, about 0.031 eV from the conduction-band bottom by a hydrogen-like model.", "At a charge of +1, it has 6 Si at 2.46 to 2.92 Å.", "The remaining notes are on the crystal's structure and ground state.", "Another structure of this formula, a measured one (COD 4104917) in space group Fd-3m, lies 110 meV per atom below the crystal.", "At its size, the gap in r²SCAN is typically 20 to 40% too narrow, by our tests, and can be under half the real one."]}, "run_times": {"this_property": ["Our DFT code, r²SCAN single point (12 atoms, 40 k-points): 6 s on 4 vCPUs (AMD EPYC).", "Our DFT code, HSE06 single point with band energies (12 atoms, 96 k-points, bands at 2 k-points): 2.2 min on 16 vCPUs (AMD EPYC).", "Our DFT code, r²SCAN single point with band energies (12 atoms, 96 k-points, bands at 4 k-points): 9 s on 4 vCPUs (AMD EPYC).", "Our DFT code, r²SCAN DFPT Γ-point phonons, permittivity and Born charges with their ground state (12 atoms, 180 k-points, 640-point k-mesh for the density and further k-points of its own for the field's response): 2.1 min on 16 vCPUs (AMD EPYC).", "pydefect, finite-size charge corrections, 8 runs: 2 s each on 4 vCPUs (Intel Xeon), summing to 16 s.", "Its runs, timed or not, include those on the perfect crystal, and the semilocal search for the defect's structures."]}}